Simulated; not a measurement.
{"formula": "Sr3Lu4O9", "space_group": "R32", "property": "Raman spectrum", "method": {"name": "harmonic modes at Γ, from force constants, Born charges and Raman tensors by perturbation theory in r²SCAN, with Placzek's formula for a powder's areas at 532 nm and 300 K, off resonance", "program": "The DFT code, with our own scripts for the modes, their symmetries and their areas", "known_error": "In our tests on 40 insulators, half of 110 measured Raman lines were met within 1.4%, and nine in ten within 7%; none of those crystals had an imaginary mode at Γ."}, "notes": ["Strongest means of largest area. Widths aren't calculated, and a narrow line may stand taller.", "Only a few kinds of bond are examined in naming a mode's motion, so it may also stretch others.", "Polar modes are given at their transverse frequencies, with only the Raman area that is scattered within about 15 cm⁻¹ of those. Their longitudinal and oblique waves scatter at other frequencies, and are left out of the lines, the total and the shares.", "Stability away from Γ wasn't calculated.", "The remaining notes are on the crystal's structure and ground state.", "The gap in r²SCAN is typically 20 to 30% too narrow, by our tests."], "caution": "Some of these results are doubtful; see the notes after them.", "values": {"lines_allowed_by_symmetry": 22, "strongest_line_cm-1": null, "strongest_line_percent_of_area": null, "strongest_line_efficiency_1e-9_per_cm_per_sr": null, "total_efficiency_1e-9_per_cm_per_sr": null, "lines": [{"frequency_cm-1": 85, "symmetry": "E", "area_percent_of_strongest": null, "kinetic_energy_and_motion": "Lu 45%, Sr 29%, O 27%"}, {"frequency_cm-1": 96, "symmetry": "E", "area_percent_of_strongest": null, "kinetic_energy_and_motion": "Lu 51%, Sr 41%"}, {"frequency_cm-1": 113, "symmetry": "A1", "area_percent_of_strongest": null, "kinetic_energy_and_motion": "Lu 71%, Sr 28%"}, {"frequency_cm-1": 138, "symmetry": "A1", "area_percent_of_strongest": null, "kinetic_energy_and_motion": "Lu 61%, Sr 38%"}, {"frequency_cm-1": 143, "symmetry": "E", "area_percent_of_strongest": null, "kinetic_energy_and_motion": "Lu 46%, Sr 30%, O 23%"}, {"frequency_cm-1": 150, "symmetry": "E", "area_percent_of_strongest": null, "kinetic_energy_and_motion": "Sr 65%, Lu 31%"}, {"frequency_cm-1": 164, "symmetry": "E", "area_percent_of_strongest": null, "kinetic_energy_and_motion": "Sr 50%, Lu 42%"}, {"frequency_cm-1": 184, "symmetry": "E", "area_percent_of_strongest": null, "kinetic_energy_and_motion": "Lu 70%, Sr 20%"}, {"frequency_cm-1": 198, "symmetry": "E", "area_percent_of_strongest": null, "kinetic_energy_and_motion": "O 45%, Sr 37%, Lu 18%"}, {"frequency_cm-1": 202, "symmetry": "A1", "area_percent_of_strongest": null, "kinetic_energy_and_motion": "Lu 63%, Sr 32%"}, {"frequency_cm-1": 226, "symmetry": "E", "area_percent_of_strongest": null, "kinetic_energy_and_motion": "O 90%"}, {"frequency_cm-1": 247, "symmetry": "E", "area_percent_of_strongest": null, "kinetic_energy_and_motion": "O 87%"}, {"frequency_cm-1": 265, "symmetry": "A1", "area_percent_of_strongest": null, "kinetic_energy_and_motion": "O 99%"}, {"frequency_cm-1": 314, "symmetry": "A1", "area_percent_of_strongest": null, "kinetic_energy_and_motion": "O 98%"}, {"frequency_cm-1": 319, "symmetry": "E", "area_percent_of_strongest": null, "kinetic_energy_and_motion": "O 91%"}, {"frequency_cm-1": 352, "symmetry": "E", "area_percent_of_strongest": null, "kinetic_energy_and_motion": "O 100%"}, {"frequency_cm-1": 373, "symmetry": "E", "area_percent_of_strongest": null, "kinetic_energy_and_motion": "O 99%"}, {"frequency_cm-1": 401, "symmetry": "A1", "area_percent_of_strongest": null, "kinetic_energy_and_motion": "O 98%; stretches Lu–O"}, {"frequency_cm-1": 465, "symmetry": "E", "area_percent_of_strongest": null, "kinetic_energy_and_motion": "O 98%; stretches Lu–O"}, {"frequency_cm-1": 511, "symmetry": "E", "area_percent_of_strongest": null, "kinetic_energy_and_motion": "O 99%; stretches Lu–O"}, {"frequency_cm-1": 517, "symmetry": "E", "area_percent_of_strongest": null, "kinetic_energy_and_motion": "O 99%; stretches Lu–O"}, {"frequency_cm-1": 630, "symmetry": "A1", "area_percent_of_strongest": null, "kinetic_energy_and_motion": "O 98%; stretches Lu–O"}], "optical_modes_by_where_symmetry_allows_them": {"Raman": "7A1", "infrared": "8A2", "Raman and infrared": "15E"}, "mean_electronic_permittivity": 3.75}, "structure": {"cell": {"a": 5.865, "c": 24.673}, "sites": [["Sr", "3a", 0, 0, 0], ["Sr", "6c", 0, 0, 0.4133], ["Lu", "6c", 0, 0, 0.1558], ["Lu", "6c", 0, 0, 0.2816], ["O", "9d", 0.5832, 0, 0], ["O", "18f", 0.0135, 0.4187, 0.4435]], "relaxed_in": "r²SCAN", "starting_structure": "a calculated one from the Open Quantum Materials Database"}, "ground_state": {"method": "r²SCAN", "program": "dft", "energy_above_hull_meV_per_atom": 68, "magnetic_order": "none"}, "notes_on_the_results": {"notes": ["By the unsettled areas, the line of largest area, at 373 cm⁻¹ and of symmetry E, has an efficiency of 34.4 × 10⁻⁹ per cm and steradian, and 21% of the area of all the transverse lines. Together, they have 166 × 10⁻⁹ per cm and steradian.", "No strongest line or area counts as a value, since the structure is unstable as calculated.", "For the three strongest lines by the unsettled areas, the sites with at least 15% of the kinetic energy are: O1 (61%) and O2 (37%) in the E line at 373 cm⁻¹; Lu1 (47%) and Sr2 (38%) in the A1 line at 138 cm⁻¹; O2 (35%) and Sr1 (35%) in the E line at 198 cm⁻¹. An element's sites are numbered in the structure's order.", "An imaginary frequency means that in r²SCAN the crystal would distort along that vibration. Moving the atoms along the vibration at 47i cm⁻¹ would lower the space group to R3.", "An imaginary mode, A2 at 47i cm⁻¹, isn't Raman-active, and so isn't among the lines.", "The remaining notes are on the crystal's structure and ground state.", "Another structure of this formula, one built by analogy with a form of Ba₃Lu₄O₉, in space group R3, lies 15 meV per atom below the crystal."]}, "run_times": {"this_property": ["r²SCAN DFPT Γ-point phonons, permittivity and Born charges with their ground state (16 atoms, 49 k-points, further k-points of its own for the field's response): 2.4 min on 4 vCPUs (Intel Xeon 6975P-C).", "r²SCAN DFPT Raman tensors and χ⁽²⁾ with their ground state (16 atoms, 3×3×3 k-mesh, 4×4×4 k-mesh for the density and further k-points of its own for the field's response): 3.9 min on 16 vCPUs (Intel Xeon).", "Together these used 72 vCPU-minutes."]}}